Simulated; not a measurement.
{"formula": "Ag3OsI2F6", "space_group": "C2/m", "property": "Mössbauer parameters", "of": {"nucleus": "189Os"}, "method": {"name": "r²SCAN", "program": "dft", "known_error": "These runs use the DFT code's usual PAW data, as the ground state did."}, "notes": ["The parameters are for atoms at rest. Velocities are for the γ ray of 36.2 keV. The coupling is eQVzz, for the ground level's tabulated quadrupole moment Q of +860 mb (Stone, IAEA, INDC(NDS)-0833, 2021).", "The hyperfine field rests on the calculated magnetic order, leaves out its orbital and dipolar parts, which can be as large, and isn't given as a value. It has hardly been tested at this nucleus, and may be several times off.", "The isomer shift is against a source of ¹⁸⁹Ir, from the density at the nucleus by a straight line that is fitted to the measured shifts of 5 sites. So few sites, none of them in an alloy, make the known error itself unsure, and three of them are complex ions, which we calculated in salts of our own choice. We haven't compared this nucleus's calculated couplings with measured ones.", "Spin–orbit coupling is left out, which can move the gradients at and beside Os and I. In our tests it moved some heavy elements' by next to nothing, and Bi's in Bi₂Se₃ by over half.", "The gradients are those of the magnetic state, whose order, uneven filling of the orbitals or slight distortion can give a site a gradient or an asymmetry that the structure's symmetry forbids.", "The gradient at Os depends on how its open d shell is filled, which spin–orbit coupling, left out here, can change. In our tests on four salts of Fe with nearly degenerate d orbitals, the splittings were mostly 1.6 to 3 times too large.", "The remaining notes are on the crystal's structure and ground state.", "With spin–orbit coupling a gap in r²SCAN is usually too narrow, so it needn't be nearer the real one than the gap without.", "The magnetic orders were compared without spin–orbit coupling, which is strong on Os, and can change which is lowest.", "r²SCAN can choose the wrong magnetic order, or give one to a crystal that really has none."], "caution": "The crystal's structure or ground state is in some doubt; see the notes after the results.", "values": {"sites": {"Os": {"isomer_shift_mm_per_s": 0.28, "quadrupole_coupling_mm_per_s": 2.75, "Vzz_1e21_V_per_m2": 3.86, "asymmetry": 0.32, "Vzz_axis": "at 54° to its shortest bond (to F)", "contact_hyperfine_field_T": null}}}, "structure": {"cell": {"a": 14.021, "b": 7.342, "c": 4.836, "beta": 92.29}, "sites": [["Ag", "2a", 0, 0, 0], ["Ag", "4f", 0.25, 0.25, 0.5], ["Os", "2d", 0, 0.5, 0.5], ["I", "4i", 0.1899, 0, 0.12], ["F", "4i", 0.3888, 0, 0.7091], ["F", "8j", 0.0571, 0.3152, 0.7239]], "relaxed_in": "r²SCAN", "starting_structure": "a calculated one from the Alexandria database"}, "ground_state": {"method": "r²SCAN", "program": "dft", "energy_above_hull_meV_per_atom": 0, "magnetic_order": "antiferromagnetic"}, "notes_on_the_results": {"notes": ["At Os the calculation gives a contact hyperfine field of size 128.9 T.", "By Löwdin's projections in the DFT code, Os's d orbitals hold 5.36 electrons, and dxy + dx²−y² − (dxz + dyz)/2 − dz² is −0.02, with z along the axis of Vzz. These counts move charge from anions to cations, so they compare only between sites with like neighbours, and to about 0.03 electron. A positive imbalance makes Vzz more positive, but uneven p orbitals, which aren't counted, often outweigh it.", "The remaining notes are on the crystal's structure and ground state.", "The ground state's band edges weren't searched for again with spin–orbit coupling, so its gap with that may be too wide.", "Without a U, the gap in r²SCAN of a compound with moments on an open d shell can be several times too narrow."]}, "run_times": {"this_property": ["r²SCAN single point with electric field gradients (24 atoms, 75 k-points, spin-polarised): 2.1 min on 16 vCPUs (Intel Xeon).", "r²SCAN single point (24 atoms, 75 k-points, spin-polarised): 57 s on 16 vCPUs (Intel Xeon).", "Together these used 49 vCPU-minutes."]}}